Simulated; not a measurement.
{"material": "amorphous B₀.₈Ge₀.₂O₁.₃₇N₀.₁₅ on InGaAs₂", "family": "amorphous insulators on silicon, germanium and other cubic channels", "design": {"channel": "InGaAs2", "host": "B", "guest": "Ge", "share": 0.2, "nitrogen": 0.1}, "what": "one periodic stack of amorphous B₀.₈Ge₀.₂O₁.₃₇N₀.₁₅ and InGaAs₂(001), with two interfaces", "formula": "Ga24In24As40B56Ge14N12O106", "method": "A stack is periodic, with two abrupt interfaces on InGaAs₂(001), and has no native oxide, interlayer, hydrogen or fixed charge. Both of the channel's faces end in Ga and In. The insulator has just enough extra anions to take the electrons of the faces' cut bonds. The channel is an unstrained, ordered cell of eight atoms, and not a random alloy. The insulator was melted and quenched between the faces by the learned potential PET-MAD, with every mass set to 25 u, under restraints that keep the channel whole, its back bonds free of anions, the anions apart and the film unpolarised. Then r²SCAN relaxed it for up to about eight steps at one k-point, with the channel's inner planes held, and lined up the two sides by the potentials at their atoms. The insulator's edges are medians over 6 cells of the glass alone, which PET-MAD quenched and r²SCAN relaxed. They are from PBE0 with 1/ε∞ of exact exchange, in one snapshot of PET-MAD's zero-point and 300 K vibrations. The channel's edges are HSE06's at r²SCAN's lattice, with the valence edge raised as spin–orbit coupling raises r²SCAN's. The code is our DFT code, but for the channel's lattice and spin–orbit shift and the glass's ε∞, which are VASP's.", "check_against_measurements": {"summary": "This method failed its check, against internal photoemission from one group on 12 channels and photoemission from seven groups on silicon. Between channels, a change in the insulator's conduction edge over the channel's valence edge was 0.68 eV off (root mean square), where 0.5 was allowed and predicting no change gives 0.70. A change of insulator was 0.69 eV off for electrons, against 0.64, and 0.87 for holes, against 0.92. Without silica, both were about twice as far off as predicting no change. Against internal photoemission, the conduction edges of insulators other than silica lay 0.5 eV too low on silicon, on average, and 0.5 eV too high on germanium. Barriers for holes were 0.7 eV too high on average, and Al₂O₃'s and HfO₂'s on silicon 0.9 to 2.3 eV too high. Nine of the alloy channels weren't compared, SiGe among them. The channel's gap, which the barrier for electrons subtracts, is unchecked, as are the density, the permittivity and the bonds.", "properties": {}}, "caveats": ["The potential feels no long-range field, and it sets where the ions near the interface end up, and so the interface's dipole. Melting eight pairs again in r²SCAN moved their mean barriers by up to 0.7 eV, and the standard errors leave that out.", "A stack has a gap if r²SCAN gives it over 0.3 eV at its one k-point. The others are averaged in, and the mean is unsound if they are the majority.", "By our own rule, a cell is partly crystallised if its cations' strongest Bragg peak is over half a perfect crystal's. Glassy ones have 0.15 to 0.4 of it, and some lie between.", "The hybrid's gaps of these glasses can miss those of real films by about 2 eV either way. Silica's is 9.9 eV against a measured 8.9 (Afanas'ev and Stesmans, 2000)."], "this_stack": {"electron_barrier_ev": null, "hole_barrier_ev": null, "r2scan_gap_at_one_k_point_ev": 0.087}, "mean_of_all_stacks": {"electron_barrier_ev": null, "hole_barrier_ev": null, "percent_with_a_gap": 10.0}, "partly_crystallised": false, "strongest_bragg_peak_of_the_cations": 0.142, "mean_atom_of_the_channel_faces": {"bonds_to_insulator_anions": 2.25, "bonds_to_insulator_cations": 0.062, "bonds_along_the_face": 0.0, "share_with_under_four_bonds": 0.0}, "largest_force_left_ev_angstrom": 0.36, "quench_ps": 13.8, "structure_from_learned_potential": {"lattice_angstrom": [[11.782, 0.0, 0.0], [0.0, 11.782, 0.0], [0.0, 0.0, 35.222]], "sites_fractional": [["Ga", 0.0322, 0.0184, 0.4139], ["In", 0.2748, 0.282, 0.422], ["Ga", 0.9904, 0.4838, 0.4069], ["In", 0.2562, 0.777, 0.4105], ["Ga", 0.4717, 0.997, 0.4158], ["In", 0.759, 0.2882, 0.4252], ["Ga", 0.4846, 0.4999, 0.4107], ["In", 0.7059, 0.7252, 0.4341], ["As", 0.1216, 0.3648, 0.3726], ["As", 0.3843, 0.1417, 0.3758], ["As", 0.1053, 0.8743, 0.3699], ["As", 0.3825, 0.6395, 0.3709], ["As", 0.6181, 0.3785, 0.3748], ["As", 0.891, 0.1427, 0.3808], ["As", 0.6155, 0.8759, 0.3818], ["As", 0.8642, 0.6306, 0.3796], ["Ga", 0.9997, 0.2475, 0.3337], ["In", 0.2531, 0.0055, 0.335], ["Ga", 0.99, 0.7432, 0.3339], ["In", 0.25, 0.5016, 0.3343], ["Ga", 0.505, 0.2535, 0.3339], ["In", 0.7563, 0.007, 0.3393], ["Ga", 0.5059, 0.7586, 0.3339], ["In", 0.7486, 0.5017, 0.3336], ["As", 0.1151, 0.125, 0.2927], ["As", 0.385, 0.375, 0.2927], ["As", 0.1151, 0.625, 0.2927], ["As", 0.385, 0.875, 0.2927], ["As", 0.6151, 0.125, 0.2927], ["As", 0.885, 0.375, 0.2927], ["As", 0.6151, 0.625, 0.2927], ["As", 0.885, 0.875, 0.2927], ["Ga", 0.0, 0.0, 0.2509], ["In", 0.25, 0.25, 0.2509], ["Ga", 0.0, 0.5, 0.2509], ["In", 0.25, 0.75, 0.2509], ["Ga", 0.5, 0.0, 0.2509], ["In", 0.75, 0.25, 0.2509], ["Ga", 0.5, 0.5, 0.2509], ["In", 0.75, 0.75, 0.2509], ["As", 0.1151, 0.375, 0.2091], ["As", 0.385, 0.125, 0.2091], ["As", 0.1151, 0.875, 0.2091], ["As", 0.385, 0.625, 0.2091], ["As", 0.6151, 0.375, 0.2091], ["As", 0.885, 0.125, 0.2091], ["As", 0.6151, 0.875, 0.2091], ["As", 0.885, 0.625, 0.2091], ["Ga", 0.0, 0.25, 0.1672], ["In", 0.25, 0.0, 0.1672], ["Ga", 0.0, 0.75, 0.1672], ["In", 0.25, 0.5, 0.1672], ["Ga", 0.5, 0.25, 0.1672], ["In", 0.75, 0.0, 0.1672], ["Ga", 0.5, 0.75, 0.1672], ["In", 0.75, 0.5, 0.1672], ["As", 0.1151, 0.125, 0.1254], ["As", 0.385, 0.375, 0.1254], ["As", 0.1151, 0.625, 0.1254], ["As", 0.385, 0.875, 0.1254], ["As", 0.6151, 0.125, 0.1254], ["As", 0.885, 0.375, 0.1254], ["As", 0.6151, 0.625, 0.1254], ["As", 0.885, 0.875, 0.1254], ["Ga", 0.0092, 0.9949, 0.082], ["In", 0.2514, 0.2476, 0.0815], ["Ga", 0.998, 0.5016, 0.0831], ["In", 0.2583, 0.7417, 0.0817], ["Ga", 0.4956, 0.0047, 0.0855], ["In", 0.7556, 0.2494, 0.0819], ["Ga", 0.4975, 0.4991, 0.0843], ["In", 0.7562, 0.7472, 0.0835], ["As", 0.1138, 0.3779, 0.0436], ["As", 0.3915, 0.1216, 0.0383], ["As", 0.1369, 0.8785, 0.0403], ["As", 0.3861, 0.6083, 0.0385], ["As", 0.6224, 0.3893, 0.044], ["As", 0.8939, 0.1218, 0.0393], ["As", 0.6066, 0.8734, 0.0486], ["As", 0.8922, 0.6298, 0.0389], ["Ga", 0.0087, 0.255, 0.999], ["In", 0.3005, 0.9632, 0.9921], ["Ga", 0.0503, 0.7229, 0.0014], ["In", 0.2386, 0.4904, 0.9936], ["Ga", 0.5341, 0.2435, 0.005], ["In", 0.7378, 0.9979, 0.0083], ["Ga", 0.4993, 0.7486, 0.0023], ["In", 0.7227, 0.5404, 0.9984], ["Ge", 0.7741, 0.7886, 0.5928], ["O", 0.006, 0.302, 0.6839], ["O", 0.7542, 0.6468, 0.7801], ["O", 0.8077, 0.5599, 0.6829], ["B", 0.3904, 0.9924, 0.6537], ["B", 0.7335, 0.1113, 0.8261], ["B", 0.5986, 0.4119, 0.7949], ["N", 0.9025, 0.9301, 0.722], ["O", 0.6137, 0.594, 0.6676], ["N", 0.3298, 0.177, 0.9294], ["O", 0.1439, 0.6265, 0.9788], ["O", 0.8898, 0.5233, 0.9371], ["B", 0.0769, 0.6002, 0.6809], ["O", 0.7547, 0.4416, 0.5423], ["O", 0.0177, 0.8221, 0.9574], ["Ge", 0.2238, 0.2274, 0.5733], ["O", 0.7887, 0.333, 0.89], ["B", 0.1707, 0.8694, 0.5046], ["B", 0.1178, 0.7178, 0.626], ["B", 0.4328, 0.7793, 0.6701], ["B", 0.3748, 0.2817, 0.9486], ["O", 0.1549, 0.8271, 0.6249], ["O", 0.8069, 0.7608, 0.6933], ["B", 0.9578, 0.868, 0.7531], ["O", 0.1542, 0.295, 0.5324], ["B", 0.6482, 0.6325, 0.7952], ["B", 0.7023, 0.5206, 0.6734], ["O", 0.9792, 0.6612, 0.6876], ["O", 0.2499, 0.7889, 0.517], ["O", 0.7044, 0.1862, 0.8542], ["O", 0.5472, 0.6204, 0.4405], ["Ge", 0.3543, 0.5082, 0.7722], ["B", 0.8381, 0.719, 0.7936], ["B", 0.9666, 0.618, 0.5834], ["O", 0.8624, 0.719, 0.8312], ["O", 0.2686, 0.4384, 0.6698], ["O", 0.5317, 0.7053, 0.5585], ["B", 0.8862, 0.4178, 0.9564], ["O", 0.097, 0.3369, 0.469], ["B", 0.4501, 0.004, 0.8032], ["N", 0.1775, 0.3158, 0.719], ["O", 0.4097, 0.5987, 0.7337], ["B", 0.0921, 0.0403, 0.5403], ["B", 0.5973, 0.1427, 0.472], ["O", 0.166, 0.8869, 0.4653], ["O", 0.608, 0.9642, 0.8794], ["O", 0.6766, 0.4074, 0.4604], ["O", 0.4633, 0.0836, 0.6529], ["B", 0.0733, 0.2556, 0.7123], ["O", 0.7549, 0.9991, 0.834], ["O", 0.369, 0.4245, 0.4286], ["O", 0.8921, 0.4933, 0.8699], ["B", 0.79, 0.8887, 0.5191], ["O", 0.7423, 0.1494, 0.7892], ["O", 0.4627, 0.4657, 0.6562], ["O", 0.1034, 0.929, 0.5287], ["B", 0.9543, 0.2074, 0.5283], ["O", 0.4066, 0.6886, 0.488], ["O", 0.1484, 0.2606, 0.8279], ["Ge", 0.416, 0.0362, 0.5089], ["O", 0.2114, 0.0234, 0.7396], ["O", 0.5921, 0.2171, 0.7502], ["B", 0.237, 0.9849, 0.4546], ["B", 0.475, 0.1995, 0.6571], ["O", 0.6503, 0.1434, 0.9843], ["O", 0.8452, 0.6735, 0.8967], ["O", 0.4716, 0.9247, 0.5346], ["N", 0.5886, 0.7825, 0.478], ["O", 0.5512, 0.0667, 0.9333], ["O", 0.0012, 0.102, 0.5264], ["O", 0.1716, 0.0651, 0.4326], ["B", 0.1486, 0.9264, 0.7374], ["B", 0.6964, 0.7804, 0.9677], ["O", 0.9016, 0.8816, 0.5928], ["B", 0.6294, 0.3393, 0.646], ["Ge", 0.957, 0.0634, 0.7024], ["O", 0.7542, 0.8341, 0.8734], ["O", 0.4134, 0.8444, 0.9754], ["O", 0.5223, 0.3319, 0.5509], ["B", 0.3418, 0.1211, 0.8933], ["O", 0.7916, 0.6098, 0.4812], ["Ge", 0.4663, 0.2227, 0.7779], ["O", 0.3479, 0.9964, 0.7851], ["B", 0.5504, 0.5936, 0.5507], ["O", 0.6942, 0.3497, 0.7874], ["O", 0.4995, 0.108, 0.8089], ["N", 0.7131, 0.8584, 0.5477], ["O", 0.9026, 0.7789, 0.7687], ["O", 0.2775, 0.261, 0.4794], ["O", 0.3368, 0.9271, 0.4322], ["O", 0.5982, 0.207, 0.5047], ["O", 0.048, 0.6879, 0.4916], ["B", 0.3734, 0.3927, 0.6629], ["O", 0.8593, 0.161, 0.6817], ["O", 0.7901, 0.3957, 0.9757], ["B", 0.2967, 0.7168, 0.4912], ["B", 0.8761, 0.5619, 0.9012], ["B", 0.5, 0.5778, 0.6597], ["O", 0.0781, 0.5772, 0.435], ["N", 0.6353, 0.6877, 0.976], ["B", 0.1037, 0.8825, 0.9495], ["B", 0.1774, 0.2183, 0.8627], ["N", 0.638, 0.9212, 0.7339], ["O", 0.5953, 0.5282, 0.7973], ["B", 0.7379, 0.2292, 0.8884], ["O", 0.6922, 0.4054, 0.6699], ["B", 0.528, 0.0239, 0.898], ["O", 0.1909, 0.9415, 0.9429], ["O", 0.9791, 0.35, 0.9585], ["B", 0.567, 0.4006, 0.5786], ["B", 0.6389, 0.131, 0.9452], ["O", 0.8718, 0.1065, 0.5997], ["B", 0.9822, 0.3288, 0.4697], ["O", 0.1123, 0.1653, 0.9738], ["B", 0.1806, 0.2955, 0.4947], ["O", 0.9276, 0.3135, 0.8417], ["B", 0.9152, 0.2525, 0.6663], ["O", 0.4276, 0.1589, 0.5376], ["B", 0.6802, 0.2382, 0.775], ["O", 0.2283, 0.6699, 0.4624], ["Ge", 0.7024, 0.4906, 0.4985], ["Ge", 0.9175, 0.6376, 0.5081], ["O", 0.5802, 0.5616, 0.5142], ["O", 0.9617, 0.4908, 0.5149], ["O", 0.4236, 0.0423, 0.8829], ["Ge", 0.8994, 0.4204, 0.5543], ["B", 0.5053, 0.7985, 0.7979], ["O", 0.919, 0.3784, 0.4406], ["O", 0.4283, 0.8808, 0.6504], ["O", 0.0497, 0.6842, 0.5967], ["B", 0.5114, 0.6914, 0.47], ["B", 0.7058, 0.933, 0.862], ["O", 0.4941, 0.3583, 0.8003], ["O", 0.892, 0.289, 0.6301], ["B", 0.8371, 0.8732, 0.6923], ["B", 0.2933, 0.0704, 0.7615], ["B", 0.8207, 0.7422, 0.8665], ["O", 0.893, 0.6709, 0.5566], ["Ge", 0.9079, 0.9872, 0.6267], ["O", 0.4217, 0.7618, 0.7741], ["B", 0.1121, 0.6397, 0.4636], ["B", 0.5173, 0.2324, 0.5316], ["O", 0.0406, 0.1568, 0.7301], ["O", 0.7474, 0.8742, 0.9629], ["O", 0.8051, 0.9868, 0.4978], ["O", 0.5926, 0.7272, 0.8081], ["B", 0.2824, 0.2916, 0.7389], ["O", 0.4844, 0.2971, 0.9593], ["O", 0.9236, 0.2604, 0.4943], ["O", 0.8063, 0.936, 0.6607], ["O", 0.2674, 0.1433, 0.8638], ["N", 0.5905, 0.9803, 0.7162], ["O", 0.4299, 0.7872, 0.7089], ["O", 0.1197, 0.2525, 0.8945], ["O", 0.63, 0.3581, 0.6074], ["O", 0.6675, 0.149, 0.4432], ["O", 0.5407, 0.5147, 0.5788], ["Ge", 0.0462, 0.3663, 0.8143], ["N", 0.9218, 0.2696, 0.5623], ["B", 0.863, 0.6599, 0.6888], ["O", 0.5072, 0.0611, 0.4675], ["O", 0.2827, 0.031, 0.4901], ["O", 0.1677, 0.0853, 0.5653], ["B", 0.8702, 0.3788, 0.8668], ["Ge", 0.187, 0.2407, 0.9394], ["O", 0.9372, 0.9363, 0.4451], ["B", 0.421, 0.7126, 0.7386], ["O", 0.0665, 0.8987, 0.7636], ["O", 0.1552, 0.8637, 0.7046], ["O", 0.3848, 0.2757, 0.6593], ["O", 0.148, 0.6427, 0.6538], ["B", 0.8942, 0.2196, 0.5989], ["Ge", 0.1575, 0.9319, 0.6598], ["O", 0.8678, 0.8168, 0.4982], ["O", 0.3567, 0.3826, 0.7409], ["O", 0.5831, 0.24, 0.6586], ["Ge", 0.5759, 0.8179, 0.5282], ["B", 0.1849, 0.4224, 0.6957], ["O", 0.2768, 0.0173, 0.6542], ["O", 0.5084, 0.9067, 0.8118], ["O", 0.9487, 0.5069, 0.5923], ["N", 0.0312, 0.0217, 0.6568], ["O", 0.1049, 0.5058, 0.7014], ["N", 0.2794, 0.3578, 0.9557], ["O", 0.7197, 0.1756, 0.9221], ["B", 0.8831, 0.922, 0.4766], ["O", 0.4381, 0.6746, 0.6525], ["N", 0.3289, 0.1886, 0.7564]]}, "structure_after_r2scan": {"lattice_angstrom": [[11.782, 0.0, 0.0], [0.0, 11.782, 0.0], [0.0, 0.0, 35.222]], "sites_fractional": [["Ga", 0.038, 0.0025, 0.4172], ["In", 0.2802, 0.2747, 0.4212], ["Ga", 0.9946, 0.4756, 0.407], ["In", 0.257, 0.7644, 0.4118], ["Ga", 0.4752, 0.9843, 0.4146], ["In", 0.7687, 0.2712, 0.4259], ["Ga", 0.4911, 0.4874, 0.41], ["In", 0.7153, 0.7134, 0.4328], ["As", 0.1267, 0.361, 0.3718], ["As", 0.3872, 0.1326, 0.3755], ["As", 0.1091, 0.8663, 0.3702], ["As", 0.3876, 0.6343, 0.3714], ["As", 0.6233, 0.3657, 0.3751], ["As", 0.8986, 0.131, 0.3813], ["As", 0.6194, 0.8672, 0.3815], ["As", 0.8661, 0.6225, 0.3802], ["Ga", 0.9996, 0.2453, 0.3342], ["In", 0.2512, 0.0022, 0.3352], ["Ga", 0.9882, 0.74, 0.3346], ["In", 0.2516, 0.5021, 0.3346], ["Ga", 0.5039, 0.2503, 0.334], ["In", 0.755, 0.004, 0.3402], ["Ga", 0.5068, 0.7571, 0.3341], ["In", 0.7458, 0.498, 0.3341], ["As", 0.1151, 0.125, 0.2927], ["As", 0.385, 0.375, 0.2927], ["As", 0.1151, 0.625, 0.2927], ["As", 0.385, 0.875, 0.2927], ["As", 0.6151, 0.125, 0.2927], ["As", 0.885, 0.375, 0.2927], ["As", 0.6151, 0.625, 0.2927], ["As", 0.885, 0.875, 0.2927], ["Ga", 0.0, 0.0, 0.2509], ["In", 0.25, 0.25, 0.2509], ["Ga", 0.0, 0.5, 0.2509], ["In", 0.25, 0.75, 0.2509], ["Ga", 0.5, 0.0, 0.2509], ["In", 0.75, 0.25, 0.2509], ["Ga", 0.5, 0.5, 0.2509], ["In", 0.75, 0.75, 0.2509], ["As", 0.1151, 0.375, 0.2091], ["As", 0.385, 0.125, 0.2091], ["As", 0.1151, 0.875, 0.2091], ["As", 0.385, 0.625, 0.2091], ["As", 0.6151, 0.375, 0.2091], ["As", 0.885, 0.125, 0.2091], ["As", 0.6151, 0.875, 0.2091], ["As", 0.885, 0.625, 0.2091], ["Ga", 0.0, 0.25, 0.1672], ["In", 0.25, 0.0, 0.1672], ["Ga", 0.0, 0.75, 0.1672], ["In", 0.25, 0.5, 0.1672], ["Ga", 0.5, 0.25, 0.1672], ["In", 0.75, 0.0, 0.1672], ["Ga", 0.5, 0.75, 0.1672], ["In", 0.75, 0.5, 0.1672], ["As", 0.1151, 0.125, 0.1254], ["As", 0.385, 0.375, 0.1254], ["As", 0.1151, 0.625, 0.1254], ["As", 0.385, 0.875, 0.1254], ["As", 0.6151, 0.125, 0.1254], ["As", 0.885, 0.375, 0.1254], ["As", 0.6151, 0.625, 0.1254], ["As", 0.885, 0.875, 0.1254], ["Ga", 0.0101, 0.9927, 0.0822], ["In", 0.2498, 0.2493, 0.0831], ["Ga", 0.9952, 0.5047, 0.0839], ["In", 0.2547, 0.7463, 0.0807], ["Ga", 0.4937, 0.0049, 0.0862], ["In", 0.7517, 0.2523, 0.0829], ["Ga", 0.4953, 0.5031, 0.0839], ["In", 0.754, 0.7491, 0.0841], ["As", 0.1087, 0.3764, 0.0459], ["As", 0.3833, 0.1197, 0.0414], ["As", 0.1402, 0.8891, 0.0387], ["As", 0.3798, 0.6089, 0.0371], ["As", 0.6235, 0.3949, 0.0437], ["As", 0.8844, 0.1172, 0.042], ["As", 0.5997, 0.8694, 0.0496], ["As", 0.8902, 0.6333, 0.0398], ["Ga", 0.0004, 0.2478, 0.0045], ["In", 0.3001, 0.9926, 0.9827], ["Ga", 0.0481, 0.7288, 0.0039], ["In", 0.2265, 0.4865, 0.994], ["Ga", 0.5229, 0.2445, 0.0114], ["In", 0.7274, 0.9974, 0.0097], ["Ga", 0.4897, 0.7558, 0.0013], ["In", 0.723, 0.5464, 0.9978], ["Ge", 0.7856, 0.7341, 0.5911], ["O", 0.0066, 0.2533, 0.6787], ["O", 0.7505, 0.6063, 0.7935], ["O", 0.7813, 0.5251, 0.6878], ["B", 0.375, 0.9675, 0.6609], ["B", 0.7185, 0.0923, 0.8369], ["B", 0.574, 0.3934, 0.8053], ["N", 0.8783, 0.8955, 0.7192], ["O", 0.5846, 0.5625, 0.678], ["N", 0.3105, 0.1506, 0.9399], ["O", 0.1392, 0.6287, 0.9816], ["O", 0.9326, 0.5027, 0.9276], ["B", 0.0521, 0.5633, 0.6918], ["O", 0.7662, 0.4105, 0.5448], ["O", 0.0079, 0.8207, 0.9595], ["Ge", 0.2284, 0.2012, 0.5716], ["O", 0.7744, 0.3348, 0.8858], ["B", 0.1891, 0.8406, 0.5056], ["B", 0.1136, 0.6771, 0.6368], ["B", 0.4146, 0.7544, 0.6785], ["B", 0.3567, 0.2675, 0.9554], ["O", 0.1566, 0.7842, 0.6331], ["O", 0.7843, 0.727, 0.6902], ["B", 0.9278, 0.838, 0.752], ["O", 0.1617, 0.2628, 0.5297], ["B", 0.6396, 0.606, 0.8045], ["B", 0.6766, 0.4921, 0.6747], ["O", 0.9532, 0.6212, 0.6982], ["O", 0.2696, 0.7595, 0.516], ["O", 0.6867, 0.1586, 0.8671], ["O", 0.5659, 0.5983, 0.4394], ["Ge", 0.3168, 0.484, 0.7768], ["B", 0.8251, 0.6976, 0.7977], ["B", 0.9842, 0.5687, 0.5864], ["O", 0.8559, 0.7349, 0.8325], ["O", 0.241, 0.4077, 0.675], ["O", 0.5312, 0.6824, 0.5581], ["B", 0.9063, 0.4184, 0.9537], ["O", 0.1136, 0.3191, 0.4667], ["B", 0.4428, 0.9802, 0.8089], ["N", 0.1585, 0.2736, 0.7225], ["O", 0.3803, 0.5751, 0.7407], ["B", 0.1039, 0.0093, 0.5396], ["B", 0.6045, 0.1224, 0.4694], ["O", 0.1783, 0.8625, 0.4666], ["O", 0.5902, 0.9352, 0.8877], ["O", 0.6915, 0.3861, 0.4623], ["O", 0.4481, 0.0587, 0.6621], ["B", 0.0611, 0.2095, 0.7107], ["O", 0.7393, 0.9798, 0.8435], ["O", 0.3711, 0.4187, 0.428], ["O", 0.8833, 0.4842, 0.8624], ["B", 0.8035, 0.8537, 0.5205], ["O", 0.7279, 0.1345, 0.8007], ["O", 0.4338, 0.4406, 0.6614], ["O", 0.1284, 0.8972, 0.532], ["B", 0.9683, 0.1683, 0.5219], ["O", 0.4203, 0.6551, 0.4854], ["O", 0.1453, 0.2448, 0.8319], ["Ge", 0.43, 0.0138, 0.5087], ["O", 0.1864, 0.9991, 0.7532], ["O", 0.5789, 0.2012, 0.7605], ["B", 0.2457, 0.9663, 0.4563], ["B", 0.4544, 0.1755, 0.6637], ["O", 0.6391, 0.147, 0.99], ["O", 0.8563, 0.6589, 0.8955], ["O", 0.4894, 0.9057, 0.5353], ["N", 0.5978, 0.7604, 0.4776], ["O", 0.5571, 0.0677, 0.9363], ["O", 0.0168, 0.0626, 0.5202], ["O", 0.1761, 0.0475, 0.4368], ["B", 0.122, 0.9076, 0.7442], ["B", 0.6893, 0.7841, 0.9673], ["O", 0.9119, 0.8295, 0.593], ["B", 0.5986, 0.3118, 0.6438], ["Ge", 0.9355, 0.0256, 0.6988], ["O", 0.7406, 0.8116, 0.8815], ["O", 0.4098, 0.86, 0.9758], ["O", 0.5231, 0.3223, 0.542], ["B", 0.333, 0.1075, 0.9013], ["O", 0.8075, 0.5857, 0.4853], ["Ge", 0.4488, 0.2009, 0.786], ["O", 0.3419, 0.9683, 0.7904], ["B", 0.5553, 0.5711, 0.5511], ["O", 0.6718, 0.331, 0.8012], ["O", 0.4851, 0.0863, 0.8169], ["N", 0.7271, 0.8129, 0.5478], ["O", 0.8695, 0.7473, 0.7662], ["O", 0.2943, 0.2437, 0.4782], ["O", 0.3429, 0.9132, 0.4322], ["O", 0.6056, 0.188, 0.5015], ["O", 0.0706, 0.6475, 0.4976], ["B", 0.3469, 0.3649, 0.6678], ["O", 0.8465, 0.1271, 0.6764], ["O", 0.8061, 0.4172, 0.9721], ["B", 0.312, 0.6866, 0.4897], ["B", 0.8901, 0.5476, 0.8953], ["B", 0.4726, 0.551, 0.6673], ["O", 0.0738, 0.5823, 0.4332], ["N", 0.6287, 0.6917, 0.9764], ["B", 0.0921, 0.879, 0.9485], ["B", 0.1732, 0.2078, 0.8674], ["N", 0.6237, 0.9131, 0.7311], ["O", 0.5731, 0.5096, 0.8071], ["B", 0.7184, 0.2368, 0.8935], ["O", 0.6733, 0.3872, 0.659], ["B", 0.5216, 0.0106, 0.9048], ["O", 0.1777, 0.9365, 0.9394], ["O", 0.988, 0.3388, 0.9619], ["B", 0.5478, 0.375, 0.5756], ["B", 0.6263, 0.1478, 0.9506], ["O", 0.8748, 0.0588, 0.5933], ["B", 0.9982, 0.3069, 0.4668], ["O", 0.1, 0.1505, 0.9799], ["B", 0.1947, 0.2726, 0.4928], ["O", 0.9194, 0.2948, 0.8409], ["B", 0.9138, 0.2093, 0.6602], ["O", 0.4389, 0.1386, 0.5365], ["B", 0.6632, 0.2216, 0.7868], ["O", 0.2395, 0.6424, 0.4616], ["Ge", 0.7165, 0.4664, 0.5011], ["Ge", 0.9366, 0.5973, 0.5102], ["O", 0.5972, 0.542, 0.516], ["O", 0.9732, 0.4481, 0.5135], ["O", 0.4127, 0.0265, 0.8926], ["Ge", 0.9108, 0.3769, 0.5526], ["B", 0.5021, 0.7752, 0.8042], ["O", 0.9328, 0.3623, 0.4398], ["O", 0.4129, 0.8563, 0.6593], ["O", 0.0553, 0.6328, 0.6069], ["B", 0.5254, 0.6673, 0.4686], ["B", 0.6903, 0.9106, 0.8705], ["O", 0.4694, 0.3382, 0.8085], ["O", 0.897, 0.2423, 0.6233], ["B", 0.8165, 0.8383, 0.6888], ["B", 0.2798, 0.0429, 0.7693], ["B", 0.8174, 0.7341, 0.8691], ["O", 0.9162, 0.6263, 0.5591], ["Ge", 0.9038, 0.9431, 0.6232], ["O", 0.4177, 0.7307, 0.7825], ["B", 0.1229, 0.6193, 0.4645], ["B", 0.5219, 0.2159, 0.5271], ["O", 0.0197, 0.1135, 0.728], ["O", 0.7402, 0.8785, 0.9634], ["O", 0.8026, 0.9517, 0.4983], ["O", 0.5941, 0.7099, 0.8138], ["B", 0.2617, 0.2593, 0.7444], ["O", 0.4656, 0.286, 0.9649], ["O", 0.9444, 0.2243, 0.4878], ["O", 0.7949, 0.9004, 0.6563], ["O", 0.2726, 0.1456, 0.8705], ["N", 0.5518, 0.9711, 0.7343], ["O", 0.4149, 0.7627, 0.7174], ["O", 0.107, 0.233, 0.8982], ["O", 0.5743, 0.3085, 0.6057], ["O", 0.6727, 0.1296, 0.4399], ["O", 0.5385, 0.491, 0.5789], ["Ge", 0.0375, 0.3329, 0.811], ["N", 0.9291, 0.2238, 0.5563], ["B", 0.838, 0.6244, 0.6929], ["O", 0.5158, 0.0394, 0.4663], ["O", 0.2934, 0.0077, 0.4922], ["O", 0.1638, 0.0626, 0.5676], ["B", 0.8594, 0.3693, 0.862], ["Ge", 0.1664, 0.2287, 0.9442], ["O", 0.9424, 0.9169, 0.4467], ["B", 0.4048, 0.6867, 0.7466], ["O", 0.0305, 0.8749, 0.766], ["O", 0.1403, 0.8496, 0.7109], ["O", 0.3612, 0.248, 0.6653], ["O", 0.1297, 0.6148, 0.6689], ["B", 0.8999, 0.1714, 0.5923], ["Ge", 0.1465, 0.8998, 0.6637], ["O", 0.8953, 0.7952, 0.5023], ["O", 0.3269, 0.3569, 0.7472], ["O", 0.5601, 0.2227, 0.665], ["Ge", 0.5862, 0.7918, 0.528], ["B", 0.1598, 0.3837, 0.7012], ["O", 0.2615, 0.9917, 0.6593], ["O", 0.5044, 0.8848, 0.8172], ["O", 0.972, 0.4548, 0.5907], ["N", 0.0183, 0.9813, 0.6559], ["O", 0.0773, 0.4628, 0.7096], ["N", 0.2623, 0.3439, 0.9586], ["O", 0.6905, 0.2219, 0.9307], ["B", 0.8923, 0.897, 0.4789], ["O", 0.4137, 0.6497, 0.6608], ["N", 0.3145, 0.1614, 0.7632]]}, "definitions": "The barrier for holes is the channel's valence edge less the insulator's, and that for electrons is the insulator's conduction edge less the channel's. By our own rule, the glass's valence edge passes over one filled level for every 20 anions, which in oxides usually puts it 0.2 to 0.7 eV under the highest, and with nitrogen can put it further. Its conduction edge passes over up to as many empty levels that are spread over fewer than ten atoms.", "notes_on_the_results": {"why_null": "Most of this design's stacks have no gap, so charge can cross their interfaces and pin the line-up. The mean barriers are left null, as are those of each stack with no gap."}, "run_times": ["r²SCAN and HSE06 on the channel's crystal in our DFT code (8 atoms): 279 s on 16 vCPUs (AMD EPYC).", "melt, quench and vibrations of the glass with PET-MAD, 6 runs (126 atoms): 2,555 to 2,864 s each on 4 vCPUs (AMD EPYC).", "r²SCAN relaxation of the glass in our DFT code, 6 runs (126 atoms): 350 to 715 s each on 16 vCPUs (AMD EPYC, Intel Xeon).", "levels of the glass in our DFT code, once with HSE06 and twice with dielectric-dependent PBE0, 6 runs (126 atoms): 288 to 702 s each on 16 vCPUs (AMD EPYC, Intel Xeon).", "melt and quench of the insulator on the channel with PET-MAD, 10 runs (276 atoms): 742 to 2,547 s each on 16 vCPUs (AMD EPYC, Intel Xeon).", "r²SCAN relaxation of the stack in our DFT code, 10 runs (276 atoms): 318 to 1,086 s each on 16 vCPUs (AMD EPYC, Intel Xeon)."]}